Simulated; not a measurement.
{"formula": "LuFeH5", "space_group": "Cmcm", "property": "refractive index and optical absorption", "method": {"name": "r²SCAN by independent particles, moved to HSE06's gap, without excitons, local fields, phonons or spin–orbit coupling", "program": "dft"}, "notes": ["The onsets share the error of HSE06's gap. In our tests on eight compounds of Cr, Fe, Co or Ni without moments, HSE06's gap was always wider than the measured one, by 0.5 to 2.3 eV, about as much as it lay above plain r²SCAN's.", "Coordinates of k are in the reciprocal axes of the conventional cell.", "The remaining notes are on the crystal's structure and ground state.", "The gap in r²SCAN is typically 20 to 30% too narrow, by our tests."], "caution": "Some of these results are doubtful; see the notes after them.", "structure": {"cell": {"a": 4.489, "b": 7.885, "c": 5.792}, "sites": [["Lu", "4c", 0, 0.3318, 0.25], ["Fe", "4a", 0, 0, 0], ["H", "4c", 0, 0.8986, 0.25], ["H", "16h", 0.2471, 0.3755, 0.5659]], "relaxed_in": "r²SCAN", "starting_structure": "a guess, made by putting other elements into another crystal's structure, and relaxing or resizing it with learned potentials"}, "values": {"refractive_index_at_long_wavelengths": 2.52, "electronic_permittivity": 6.33, "refractive_index_at_589_nm": 2.65, "refractive_index_at_589_nm_by_polarisation": {"along a": 2.58, "along b": 2.62, "along c": 2.74}, "birefringence_at_long_wavelengths": 0.089, "birefringence_at_589_nm": 0.158, "abbe_number": 13, "onset_of_direct_absorption_at_1_per_μm_eV": 3.23, "onset_above_band_gap_eV": 0.0, "onset_of_direct_absorption_at_10_per_μm_eV": 3.24, "direct_absorption_at_589_nm_per_μm": 0, "efficiency_of_an_ideal_solar_cell_0.5_μm_thick_by_direct_absorption_percent": 2.7}, "ground_state": {"method": "r²SCAN", "program": "dft", "energy_above_hull_meV_per_atom": 0, "magnetic_order": "none"}, "notes_on_the_results": {"notes": ["The shift to HSE06's gap, of 1.67 eV, is probably set by d or f levels. It would then be false for the other transitions, and this spectrum far from the real one.", "Every transition is moved up by 1.67 eV, which makes the least direct gap 3.23 eV, as in HSE06. That is also its band gap.", "The transition across r²SCAN's least direct gap, at a point near k = (0, 0, 0.24), is weak: its Kane energy 2|p|²/m is 0.34 eV, as a mean over polarisations (0.00 along a, 0.00 along b and 1.0 along c). The first transition at that point whose mean Kane energy is 1 eV or more lies 2.44 eV higher. But absorption is strong just above that gap, so the transition across the least direct gap doesn't describe the edge.", "Some polarisation reaches 1 per μm at 3.23 eV, and at 3.32 eV all of them do, a spread of 0.09 eV. By axis, it is first reached at 3.24 eV along a, 3.32 eV along b and 3.23 eV along c.", "Up to 10 eV, the mean ε₂, smoothed by 0.1 eV, has peaks of 4.3 at 4.1 eV, 8.0 at 6.3 eV, 8.5 at 7.4 eV and 8.1 at 8.0 eV.", "The shift exceeds the gap that it corrects, so the strength of the absorption near the edge is uncertain.", "If this gap lies between the filled and the empty d levels of Fe, HSE06 may overstate it, since in pyrite it sets such levels over 1 eV farther apart than GW does (Zhang and Jiang, 2021, Front. Chem. 9, 747972). The onsets would then be too high, and the index too low."], "on_the_method": {"known_error": "In our test on pyrite, in which so large a shift was set by d levels, this method put the edge of absorption over 1 eV too high."}}, "run_times": {"this_property": ["HSE06 single point with band energies (14 atoms, 90 k-points, bands at 9 k-points): 15 s on 16 vCPUs (AMD EPYC).", "r²SCAN single point with independent-particle optics (14 atoms, 160 k-points, 80-point k-mesh for the optics, 96 bands, k·p interpolation between the k-points): 39 s on 4 vCPUs (AMD EPYC).", "r²SCAN single point with independent-particle optics (14 atoms, 160 k-points, 1 k-point for the optics, 38 empty bands): 9 s on 4 vCPUs (AMD EPYC).", "Together these used 7.2 vCPU-minutes."]}}